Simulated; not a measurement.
{"formula": "La3Fe7Ga2", "space_group": "R-3m", "property": "magnetic moments under pressure", "method": {"name": "r²SCAN, from cells of slightly less and more volume with the shape and atoms relaxed, at 0 K", "program": "dft", "known_error": "In our tests of r²SCAN on three strongly magnetic metals, the net moment's fall with pressure was within 12% of the measured one in two of them, but three times too small in YFe₂, and in 29 crystals whose d ln m/d ln V was 1 or more, another meta-GGA found no magnetic order in half, and typically differed by a factor of two in the rest."}, "notes": ["The remaining notes are on the crystal's structure and ground state.", "r²SCAN puts the magnetic metals Cr, Fe and Co too low in energy beside many of their compounds, so one that has been made can seem unstable, most of all where that element is among its competing phases.", "r²SCAN can give a metal moments that are too large, or that the real one lacks, and can choose the wrong order."], "caution": "The crystal's structure or ground state is in some doubt; see the notes after the results.", "values": {"log_moment_slope_with_log_volume": 0.69, "hydrostatic_bulk_modulus_GPa": 81.4}, "structure": {"cell": {"a": 5.356, "c": 25.332}, "sites": [["La", "3a", 0, 0, 0], ["La", "6c", 0, 0, 0.1408], ["Fe", "3b", 0, 0, 0.5], ["Fe", "18h", 0.1565, 0.8435, 0.4142], ["Ga", "6c", 0, 0, 0.3291]], "relaxed_in": "r²SCAN", "starting_structure": "a guess, made by putting other elements into a structure that a learned potential had relaxed, and scaling its cell"}, "ground_state": {"method": "r²SCAN", "program": "dft", "energy_above_hull_meV_per_atom": 236, "magnetic_order": "antiferromagnetic"}, "notes_on_the_results": {"notes": ["With 2% less and more volume (steps of 0.02 in ln V), and the shape and atoms relaxed, in the same magnetic order, the pressure changes by +1.71 and −1.55 GPa, which is a bulk modulus of 81.4 GPa. Each 1% of volume changes a by 0.37% and c by 0.25%.", "The integral of the spin density's size, which is 1.90 μB per atom, changes by −1.42% when squeezed and by +1.35% when stretched, so d ln m/d ln V is 0.69.", "The remaining notes are on the crystal's structure and ground state.", "The crystal's relaxation moved far from the starting structure."]}, "run_times": {"this_property": ["r²SCAN relaxation in a fixed cell, 7 runs (24 atoms, 256 k-points, spin-polarised): from 26 s (1 step) to 69 s (3 steps) on 16 vCPUs, summing to 5.6 min."]}}